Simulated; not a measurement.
{"formula": "MnIO2", "space_group": "R-3m", "property": "Bader charges", "method": {"name": "r²SCAN+U (U = 1.7 eV on Mn), with Bader's analysis of the density", "program": "our DFT code", "known_error": "In our tests on over 100 crystals, our DFT code's and VASP's mean charges of an element differed by 0.01 e in the median, and by about 0.3 e at most, in perchlorates, where our DFT code's match a calculation with all the electrons."}, "notes": ["A Bader charge is not an oxidation state: in a salt it's usually smaller, and in an alloy it also counts how the atoms share the space.", "Our own script averages the atoms' charges, and gives any maximum of the density on a bond between two like atoms of a non-metal or metalloid to those atoms.", "Electrons between the atoms, as in an electride, count as an atom's unless the density has a maximum there.", "The values leave out spin–orbit coupling.", "The remaining notes are on the crystal's structure and ground state.", "r²SCAN+U can choose the wrong magnetic order, or give one to a crystal that really has none."], "caution": "The crystal's structure or ground state is in some doubt; see the notes after the results.", "values": {"mean_charges_e": {"Mn": 1.64, "I": 0.79, "O": -1.21}, "mean_basin_volumes_Å3": {"Mn": 10.0, "I": 24.4, "O": 13.4}}, "structure": {"cell": {"a": 3.365, "c": 18.75}, "sites": [["Mn", "3a", 0, 0, 0], ["I", "3b", 0, 0, 0.5], ["O", "6c", 0, 0, 0.3868]], "relaxed_in": "r²SCAN+U (U = 1.7 eV on Mn)", "starting_structure": "a calculated one from the Alexandria database"}, "ground_state": {"method": "r²SCAN+U", "program": "our DFT code", "energy_above_hull_meV_per_atom": 319, "magnetic_order": "antiferromagnetic"}, "notes_on_the_results": {"notes": ["The remaining notes are on the crystal's structure and ground state.", "The crystal comes out as a metal with its U, which suits insulators: a U favours moments, and an order of charges or orbitals that would open a gap can be missed."]}, "run_times": {"this_property": ["Our DFT code, r²SCAN+U single point with Bader charges (8 atoms, 2,000 k-points, spin-polarised): 64 s on 16 vCPUs (Intel Xeon)."]}}